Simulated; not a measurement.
{"formula": "Ca2Mn2Ni15", "space_group": "R-3m", "property": "electric field gradients and quadrupole couplings", "method": {"name": "r²SCAN", "program": "our DFT code", "known_error": "In our tests on 74 crystals, none a known magnet or with a U, 83 quadrupole couplings lay typically 10% from the measured ones, but small ones can be far off, and in four salts with nearly degenerate d orbitals Fe's Mössbauer splittings were mostly 1.6 to 3 times too large."}, "notes": ["The gradients are for atoms at rest. Vzz is the tensor's principal value of largest size. A coupling is the size of eQVzz/h, for the isotope's tabulated quadrupole moment Q (Stone, IAEA, INDC(NDS)-0833, 2021). A site's number counts its element's sites in the structure's order.", "The gradients are those of the magnetic state, whose order, uneven filling of the orbitals or slight distortion can give a site a gradient or an asymmetry that the structure's symmetry forbids. Where it makes a site's atoms differ, the largest is given. An NQR line leaves out the hyperfine field of that order, which would split it.", "The remaining notes are on the crystal's structure and ground state.", "r²SCAN can give a metal moments that are too large, or that the real one lacks, and can choose the wrong order."], "caution": "Some of these results are doubtful; see the notes after them.", "values": {"sites": {"Ca": {"Vzz_1e21_V_per_m2": 1.76, "asymmetry": 0.0, "isotope": "43Ca", "quadrupole_coupling_size_MHz": 1.73, "highest_NQR_line_MHz": 0.371}, "Mn": {"Vzz_1e21_V_per_m2": 4.37, "asymmetry": 0.0, "Vzz_axis": "along c (towards a neighbouring Mn)", "isotope": "55Mn", "quadrupole_coupling_size_MHz": 34.9, "highest_NQR_line_MHz": 10.5}, "Ni1": {"Vzz_1e21_V_per_m2": -0.16, "asymmetry": 0.09, "isotope": "61Ni", "quadrupole_coupling_size_MHz": 0.616, "highest_NQR_line_MHz": 0.308}, "Ni2": {"Vzz_1e21_V_per_m2": -1.41, "asymmetry": 0.1, "isotope": "61Ni", "quadrupole_coupling_size_MHz": 5.54, "highest_NQR_line_MHz": 2.77}, "Ni3": {"Vzz_1e21_V_per_m2": -1.11, "asymmetry": 0.97, "isotope": "61Ni", "quadrupole_coupling_size_MHz": 4.33, "highest_NQR_line_MHz": 2.48}}}, "structure": {"cell": {"a": 8.308, "c": 12.095}, "sites": [["Ca", "6c", 0, 0, 0.3494], ["Mn", "6c", 0, 0, 0.1044], ["Ni", "9d", 0.5, 0, 0.5], ["Ni", "18f", 0.2921, 0, 0], ["Ni", "18h", 0.1651, 0.8349, 0.1787]], "relaxed_in": "r²SCAN", "starting_structure": "a calculated one from the Alexandria database"}, "ground_state": {"method": "r²SCAN", "program": "our DFT code", "energy_above_hull_meV_per_atom": 34, "magnetic_order": "ferromagnetic"}, "notes_on_the_results": {"notes": ["By Löwdin's projections, Mn's d orbitals hold 5.64 electrons, and dxy + dx²−y² − (dxz + dyz)/2 − dz² is +0.02, with z along the axis of Vzz. These counts move charge from anions to cations, so they compare only between sites with like neighbours, and to about 0.03 electron. A positive imbalance makes Vzz more positive, but uneven p orbitals, which aren't counted, often outweigh it.", "The gradient at Ni1, Ni2 and Ni3 is less sure than the known error says. In our repeats of gradients over 0.3 × 10²¹ V/m² that passed our other checks, our DFT code's and VASP's sizes differed by over a quarter at 17 of 48 sites of Ni and 12 of 44 of Ir, against 4% of all others.", "At Ca, Ni1, Ni2 and Ni3, a coarser mesh of k-points may change the gradient by up to a quarter, or by 0.04 × 10²¹ V/m² where it is small.", "Where the asymmetry is near 1, Vzz's sign and axis say little."]}, "run_times": {"this_property": ["Our DFT code, r²SCAN single point with electric field gradients, 2 runs (19 atoms, spin-polarised): 73 s (400 k-points) and 2.0 min (864 k-points) on 16 vCPUs (Intel Xeon).", "Our DFT code, r²SCAN single point (19 atoms, 400 k-points, spin-polarised): 2.6 min on 16 vCPUs (Intel Xeon).", "Together these used 93 vCPU-minutes."]}}